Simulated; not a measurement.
{"formula": "GaAs", "space_group": "F-43m", "property": "relaxed structure and ground state", "method": {"name": "r²SCAN0", "program": "dft", "in_general": "The crystal is relaxed with density functional theory in a plane-wave PAW code, using r²SCAN0, a hybrid of r²SCAN with a quarter of exact exchange, with spin. DFT starts from a learned potential's guess (PET-MAD or PET-OMat) where that lies near the starting structure, and from the starting structure too where the guess goes far. A few collinear magnetic orders are tried wherever a moment survives, and the relaxation keeps the starting symmetry unless such an order lowers it. All this is at 0 K, for perfectly ordered crystals, without zero-point energy, spin–orbit coupling, a Hubbard U or long-range dispersion forces. Here r²SCAN relaxes each crystal first and searches its magnetic orders. r²SCAN0 then relaxes it again on a coarser k-mesh, and its energy is corrected to the usual mesh by the change that r²SCAN shows between the two. In HSE06, where we tested it, that leaves an error of about 2 meV per atom in an insulator, and up to 20 in a metal. Where both functionals give a crystal no moments and a gap of over 0.15 eV, and r²SCAN shows that the coarser mesh displaces its structure, that is corrected in the same way.", "caveats": ["r²SCAN0 is meant for wide gaps. In our tests, those that it put under 5 eV were 0.8 eV too wide on average."]}, "structure": {"cell": {"a": 5.641}, "sites": [["Ga", "4a", 0, 0, 0], ["As", "4c", 0.25, 0.25, 0.25]], "relaxed_in": "r²SCAN0", "starting_structure": "a measured one from the Crystallography Open Database", "before_relaxation": {"space_group": "F-43m", "cell": {"a": 5.654}, "sites": [["Ga", "4a", 0, 0, 0], ["As", "4c", 0.25, 0.25, 0.25]]}}, "values": {"volume_Å3_per_atom": 22.43, "density_g_per_cm3": 5.35, "formation_energy_eV_per_atom": -0.524, "band_gap_eV": 2.32, "least_direct_gap_eV": 2.32, "magnetic_order": "none"}, "measured": ["Measured at an unlisted temperature: a = 5.654 Å (Wyckoff, Crystal Structures, volume 1, 1963; COD 9008845). The relaxed volume is 0.7% smaller."], "notes_on_the_results": {"notes": ["Relaxed GaAs: space group F-43m, 2 atoms in the primitive cell, 22.43 Å³ per atom, 5.35 g/cm³", "Neighbours: Ga has 4 As at 2.44 Å [GaAs₄ tetrahedron]. As has 4 Ga at 2.44 Å. The shortest Ga–Ga distance is 3.99 Å.", "Formation energy: −0.524 eV per atom, from α-Ga (space group Cmce) and grey As (space group R-3m).", "Magnetism: no moments.", "r²SCAN had relaxed the crystal to 22.74 Å³ per atom.", "Band gap (r²SCAN0): 2.32 eV, direct, at Γ. On this structure r²SCAN's gap is 1.07 eV, and direct. r²SCAN0 is meant for wide gaps. In our tests, those that it put under 5 eV were 0.8 eV too wide on average."]}, "run_times": {"this_calculation": ["r²SCAN single point, 4 runs (2 atoms): from 2 s (9×9×9 k-mesh) to 6 s (6×6×6 k-mesh) on 4 vCPUs (Intel Xeon), summing to 13 s.", "r²SCAN relaxation (2 atoms, 7×7×7 k-mesh, 4 steps): 4 s on 4 vCPUs (Intel Xeon).", "r²SCAN0 relaxation (2 atoms, 6×6×6 k-mesh, 3 steps): 59 s on 16 vCPUs (Intel Xeon).", "r²SCAN single point with band energies, 2 runs (2 atoms, 6×6×6 k-mesh): 1 s (bands at 2 k-points) and 2 s (bands at 68 k-points) on 4 vCPUs (Intel Xeon).", "r²SCAN0 single point with band energies (2 atoms, 7×7×7 k-mesh, bands at 2 k-points): 40 s on 16 vCPUs (Intel Xeon).", "Together these used 28 vCPU-minutes."]}}